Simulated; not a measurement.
{"formula": "MgCN2", "space_group": "R-3m", "property": "point defect", "of": {"defect": "Al on Mg's site"}, "method": {"name": "HSE06 supercell at one k-point, with the atoms held where r²SCAN left them after a search in PBEsol, and corrected for its size", "program": "VASP 6.6.1, with our DFT code for the band gap and the permittivities, and pydefect 0.10.1 for the correction", "known_error": "Twenty donors' levels were 0.13 eV from measured ones on average, but the eight deeper than 0.1 eV were 0.3 off and the worst 1.2."}, "notes": ["Charges from +1 to −3 were calculated, in a supercell of 60 atoms whose images lie 9.5 Å apart. There, at one mean-value k-point, away from Γ, VASP relaxed 17 defect structures with PBEsol, and then, with r²SCAN, the best at each charge that the defect held. A relaxation stops, often at its first step in the second functional, once it is predicted to gain under 4 meV more in the first or 8 meV in the second, and that gain is counted. One that runs out of steps may have up to 50 meV left. The size correction (after Kumagai and Oba) uses a static permittivity of 6.1 to 12.1 by axis.", "This Al has its usual valence at a charge of +1, so at −2 the last electrons may be trapped on the host's atoms beside it. Only the nearest neighbours are listed, so longer bonds may be left out.", "The remaining notes are on the crystal's structure and ground state.", "The gap in r²SCAN is typically 20 to 30% too narrow, by our tests."], "caution": "Some of these results are doubtful; see the notes after them.", "values": {"host_band_gap_eV": 5.08, "stable_charges": [1, -1, -2], "transition_levels": [{"charges": "+1/-1", "above_valence_band_eV": 3.59, "below_conduction_band_eV": 1.49}, {"charges": "-1/-2", "above_valence_band_eV": 4.82, "below_conduction_band_eV": 0.26}]}, "structure": {"cell": {"a": 3.264, "c": 14.125}, "sites": [["Mg", "3a", 0, 0, 0], ["C", "3b", 0, 0, 0.5], ["N", "6c", 0, 0, 0.4134]], "relaxed_in": "r²SCAN", "starting_structure": "a calculated one from the Materials Project"}, "ground_state": {"method": "r²SCAN", "program": "our DFT code", "energy_above_hull_meV_per_atom": 0, "magnetic_order": "none"}, "notes_on_the_results": {"notes": ["VASP then ran HSE06 on five of the defect's structures and on the perfect cell, with the atoms held. Those are the states that were stable in r²SCAN or might become so, and the hybrid hasn't tested any other charge. The valence-band top is the perfect cell's highest level, moved by r²SCAN's step from its k-point to the true top, and the gap of 5.1 eV is HSE06's by our DFT code.", "As the Fermi level rises through the gap, the defect's charge goes from +1 to −1, then −2. (+1/−1) lies 3.59 eV above the valence-band top and 1.49 eV below the conduction-band bottom. It takes more than one electron at once (negative U), and there the charge 0 lies 0.80 eV higher. (−1/−2) lies 4.82 eV above the valence-band top and 0.26 eV below the conduction-band bottom.", "Counting from the valence-band top, the study from r²SCAN's energies, in the same gap, has (+1/0) at 3.45 eV; (0/−1) unsettled at 3.83 eV; (−1/−2) at 4.78 eV. That study's energy at a charge of 0 isn't plain r²SCAN's, whose self-interaction tends to spread a carrier. The trapped electron's energy is taken from its orbital, as calculated in the same structure without that carrier.", "At a charge of +1, it has 6 N at 2.04 Å, where Mg had 6 N at 2.20 Å. At a charge of −1, it has 6 N at 1.92 to 2.23 Å, where Mg had 6 N at 2.20 Å, and 2 C atoms have moved 0.8 Å off their sites. At a charge of −2, with one unpaired electron and 65% of the atoms' spin on two C and two N, it has 6 N at 1.92 to 2.20 Å, where Mg had 6 N at 2.20 Å, and 2 C atoms have moved 0.9 Å off their sites.", "With self-interaction taken out, the study in r²SCAN traps an electron 1.63 eV from the conduction-band bottom, at a charge of 0. Methods can differ by half an eV or more on such a carrier, even on one structure.", "That near the conduction-band bottom, and at so high a charge, (−1/−2) may not lie in the gap at all, given the error of the correction for the cell's size.", "In the study in r²SCAN, the last electron at a charge of −2 is bound hardly more deeply, if at all, than one that traps itself in the perfect crystal, which gains 0.82 eV with its self-interaction avoided. So it may belong or pass to the host, and that charge may not be stable. HSE06 often makes so wide a gap too narrow, by a few tenths of an eV or, in the widest, by over 2 eV, so levels may lie further from one edge or both than is given, and one just inside the true gap may be missed.", "The remaining notes are on the crystal's structure and ground state.", "Learned potentials relaxed some other structures of this formula and put them higher, and DFT didn't calculate them, so one may still be lower."]}, "run_times": {"this_property": ["Our DFT code, r²SCAN single point (4 atoms, 196 k-points): 2 s on 4 vCPUs (AMD EPYC).", "Our DFT code, HSE06 single point with band energies (4 atoms, 108 k-points, bands at 3 k-points): 5 s on 16 vCPUs (AMD EPYC).", "Our DFT code, r²SCAN single point with band energies (4 atoms, 392 k-points, bands at 4 k-points): 2 s on 4 vCPUs (AMD EPYC).", "Our DFT code, r²SCAN DFPT Γ-point phonons, permittivity and Born charges with their ground state (4 atoms, 196 k-points, 196-point k-mesh for the density and further k-points of its own for the field's response): 5 s on 4 vCPUs (AMD EPYC).", "pydefect, finite-size charge corrections, 26 runs: 2 s each on 4 vCPUs (AMD EPYC), summing to 52 s.", "Its runs, timed or not, include those on the perfect crystal, and the semilocal search for the defect's structures."]}}